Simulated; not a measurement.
{"material": "amorphous SiO₂/largely crystalline HfO₂ with an oxide layer of 75% Eu and 25% La", "family": "dipole layers between amorphous silica and largely crystalline hafnia", "design": {"dopant": "Eu", "codopant": "La", "share": 25}, "added_cations_1e14_per_cm2": {"Eu": 5.44, "La": 1.81}, "method": "Learned potentials made this structure. NEP89 quenched the two films, and PET-MAD relaxed them, and then, with every mass set to 25 u, melted the middle of the stack at 5000 K, held it at 3200 K for 4.5 ps, cooled it to 1400 K in 9 ps and then to 100 K, and relaxed it. r²SCAN in VASP at 420 eV (PAW, Γ point, dipole correction) then relaxed it for up to 12 steps, towards 0.12 eV/Å. Atoms tagged 0 stayed where the potentials put them, and those tagged 2 moved as one body. A threshold shift is the vacuum step of a blank, which is the same stack with a layer of HfO₂, less this stack's. The learned potential is poor for open 4f shells, so it melted Y in place of Eu, and only the DFT relaxation tells the two apart. There Eu is trivalent, with its 4f electrons held in the core, so their levels are left out of the gap. Our DFT code has no PAW file of Eu, Gd or Yb with 4f in the core, so VASP calculated these cells. The undoped ones are our DFT code's.", "check_against_measurements": "This method missed its check: for six elements, differences between mean shifts were 0.32 V off, where 0.25 was allowed and predicting no change gives 0.44. That supports a large change's direction, and not its size. The other quantities are unchecked. No measured shift was compared for Eu.", "limits": "There is no silicon channel, gate metal or fixed charge, and the layer was put at the interface by hand. The potentials have no explicit long-range electrostatics. PET-MAD's energies favour large dipoles more than r²SCAN's do, so it probably exaggerates differences between layers. The slab's free faces can set its gap. The melt's height is fixed by an assumed volume for each oxide, which the added thickness mostly repeats.", "note": "This is one small glass. Its step scatters from glass to glass by 0.6 to 1.2 V, depending on the layer, so only the mean of many is a prediction. A state's shares are of its weight inside VASP's PAW spheres, and another division would give other shares.", "zero_of_the_shifts": "The blank only adds HfO₂ to HfO₂, which should shift nothing, yet its vacuum step lies 0.26 ± 0.05 V from that of the stack with no layer, for an unknown cause. So the zero of these shifts is unsure by about that much, and those from the blank were mostly more negative than the measured ones.", "threshold_shift_of_all_cells_V": {"mean": -0.453, "standard_error": 0.068, "cells": 128, "mean_from_the_stack_with_no_layer": -0.188}, "r2SCAN": {"vacuum_step_hafnia_less_silica_eV": -1.878, "slab_gap_eV": 4.006, "highest_filled_state_shares": {"Si": 0.0, "O": 0.91, "Hf": 0.01, "Eu": 0.06, "La": 0.02}, "lowest_empty_state_shares": {"Si": 0.0, "O": 0.15, "Hf": 0.85, "Eu": 0.0, "La": 0.0}, "threshold_shift_V": 0.37, "largest_force_left_eV_per_angstrom": 0.303, "dopants": {"Eu": {"effective_coordination_number": 5.28, "oxygen_bond_angstrom": 2.299, "share_of_its_oxygens_on_Si": 0.33, "share_of_its_oxygens_on_Hf": 0.62}, "La": {"effective_coordination_number": 4.84, "oxygen_bond_angstrom": 2.377, "share_of_its_oxygens_on_Si": 0.4, "share_of_its_oxygens_on_Hf": 0.5}}, "Si_O_Si_bridges": 42, "oxygens_on_one_Si": 12, "O_O_bonds": 0}, "structure_from_the_learned_potentials": {"cell_angstrom": [10.5, 10.5, 30.0], "elements": "Si O O O O O O Si O Si O O Si O Si Si O O O O O O O Si O Si Si Si O Si O O Si O Si O O O Si Si O O O O O O Si Si O O O O O O Si Si O O O O O Si Si O O O O Si O Si O Si O Hf Hf O Hf Hf Hf O O Hf Hf O O Hf Hf O Hf O O O O O O O Hf O Hf Hf O O O Hf O O O O O O Hf O O Hf O O O Hf O O O Hf O O O Hf O Hf O O O O O O O Hf Hf O Hf Hf O O O O O O Eu Eu O O Eu Eu O O O Eu O La O O Eu La O O", "tags": "00010101010100010110011010101001110000010110100111100011001011001011111012222121222122121121212221111221221122111111122222211221112121211221211111111111111111111111", "positions_angstrom": [[4.192, 7.309, 6.524], [10.113, 2.678, 7.201], [5.676, 0.878, 5.403], [4.368, 4.546, 12.38], [7.445, 2.252, 6.908], [3.292, 6.982, 12.367], [2.158, 2.069, 6.679], [6.487, 8.553, 11.958], [2.629, 6.923, 6.297], [8.962, 4.686, 11.3], [1.363, 6.406, 8.625], [2.326, 5.148, 10.799], [7.486, 5.762, 8.859], [6.693, 7.176, 8.746], [5.198, 10.013, 6.222], [8.401, 0.333, 10.013], [8.448, 8.192, 6.658], [7.73, 5.058, 10.297], [8.113, 8.852, 11.979], [10.499, 6.681, 6.257], [5.989, 3.708, 5.535], [3.327, 2.582, 11.042], [8.577, 0.734, 13.197], [3.377, 1.341, 7.475], [0.053, 9.451, 13.189], [1.363, 6.176, 6.997], [9.018, 2.301, 13.394], [5.959, 2.256, 6.285], [0.527, 3.42, 16.79], [1.162, 3.162, 7.361], [6.44, 9.789, 7.243], [7.067, 5.481, 14.63], [1.277, 4.908, 9.628], [9.676, 0.108, 10.972], [8.837, 1.728, 7.505], [5.156, 6.067, 6.165], [8.263, 9.516, 9.061], [6.666, 4.734, 7.905], [5.213, 7.354, 9.363], [9.818, 9.139, 17.219], [4.788, 8.552, 5.618], [5.407, 2.037, 12.608], [4.659, 6.067, 10.174], [4.737, 2.256, 7.385], [7.106, 0.735, 10.89], [1.644, 3.34, 8.916], [6.424, 5.077, 6.311], [5.749, 0.672, 11.748], [4.615, 0.408, 10.658], [8.854, 5.792, 12.504], [0.051, 2.325, 13.922], [8.926, 6.031, 8.175], [8.643, 1.626, 9.113], [3.774, 10.405, 6.891], [4.022, 2.96, 12.439], [7.747, 6.466, 13.507], [4.245, 7.67, 8.122], [7.83, 5.786, 5.81], [5.641, 8.405, 10.573], [1.404, 4.589, 6.674], [7.816, 4.278, 20.948], [9.256, 9.953, 12.405], [8.938, 6.659, 6.665], [8.978, 0.225, 6.893], [8.291, 2.655, 14.824], [2.813, 1.052, 8.972], [10.332, 4.769, 10.417], [3.125, 1.034, 10.534], [2.121, 0.293, 11.5], [3.693, 5.743, 11.458], [6.473, 7.134, 12.742], [8.029, 9.513, 7.451], [0.751, 6.511, 19.817], [9.562, 1.516, 24.171], [4.314, 9.349, 23.07], [0.815, 7.91, 24.594], [6.063, 1.514, 24.171], [0.805, 2.985, 18.868], [9.562, 6.765, 24.17], [7.721, 1.545, 20.128], [2.564, 8.233, 22.777], [7.812, 9.352, 23.073], [2.563, 6.762, 24.167], [4.321, 4.592, 20.953], [0.81, 5.47, 24.536], [0.813, 4.099, 23.068], [9.709, 5.495, 20.486], [7.808, 5.472, 24.543], [2.469, 0.486, 20.384], [0.739, 9.688, 20.959], [7.814, 2.664, 24.597], [8.54, 7.427, 14.543], [6.063, 2.985, 22.782], [4.363, 1.6, 20.237], [7.814, 7.913, 24.598], [4.312, 7.91, 24.596], [7.811, 4.102, 23.071], [7.01, 8.114, 17.251], [7.526, 8.314, 19.29], [5.969, 0.529, 20.572], [6.06, 9.855, 18.891], [2.563, 2.982, 22.776], [4.311, 2.661, 24.595], [4.284, 8.475, 19.052], [7.808, 0.223, 24.546], [9.551, 0.263, 22.586], [8.771, 3.252, 12.082], [2.669, 9.654, 19.003], [0.815, 2.661, 24.595], [2.558, 0.258, 22.585], [2.473, 5.398, 20.443], [2.425, 4.304, 18.727], [9.604, 4.201, 18.992], [9.978, 1.812, 16.14], [6.039, 3.936, 19.014], [4.684, 0.883, 16.905], [7.153, 2.066, 17.218], [0.813, 9.349, 23.069], [9.562, 8.237, 22.782], [6.058, 0.262, 22.586], [0.81, 0.22, 24.538], [4.313, 4.1, 23.068], [2.56, 5.508, 22.584], [8.178, 6.57, 19.839], [7.804, 9.528, 20.935], [6.063, 6.762, 24.17], [6.057, 5.511, 22.584], [6.141, 5.355, 20.437], [0.665, 1.628, 20.449], [0.849, 4.181, 20.952], [4.313, 0.219, 24.541], [0.896, 9.12, 17.033], [6.064, 8.235, 22.782], [4.367, 9.593, 20.959], [9.55, 5.512, 22.585], [7.907, 3.104, 18.774], [9.646, 0.299, 20.38], [9.562, 2.986, 22.782], [2.563, 1.513, 24.168], [7.97, 6.629, 16.325], [4.312, 5.468, 24.54], [7.695, 4.822, 17.127], [9.699, 1.711, 18.255], [2.316, 1.634, 18.508], [9.269, 9.439, 18.78], [4.293, 3.738, 16.263], [2.756, 10.298, 16.721], [6.573, 10.476, 16.797], [9.594, 7.486, 17.115], [3.281, 6.835, 19.4], [1.619, 0.668, 13.527], [2.284, 3.79, 15.411], [2.617, 9.536, 14.571], [3.777, 8.279, 17.156], [3.023, 2.611, 13.669], [4.218, 2.764, 18.24], [5.857, 9.857, 12.733], [1.715, 6.9, 17.509], [1.859, 5.924, 15.406], [5.819, 7.267, 19.821], [6.477, 3.669, 15.712], [1.719, 7.703, 13.767], [9.032, 10.273, 16.332], [1.271, 1.151, 15.779]]}, "structure_after_r2SCAN": {"cell_angstrom": [10.5, 10.5, 30.0], "elements": "Si O O O O O O Si O Si O O Si O Si Si O O O O O O O Si O Si Si Si O Si O O Si O Si O O O Si Si O O O O O O Si Si O O O O O O Si Si O O O O O Si Si O O O O Si O Si O Si O Hf Hf O Hf Hf Hf O O Hf Hf O O Hf Hf O Hf O O O O O O O Hf O Hf Hf O O O Hf O O O O O O Hf O O Hf O O O Hf O O O Hf O O O Hf O Hf O O O O O O O Hf Hf O Hf Hf O O O O O O Eu Eu O O Eu Eu O O O Eu O La O O Eu La O O", "tags": "00010101010100010110011010101001110000010110100111100011001011001011111012222121222122121121212221111221221122111111122222211221112121211221211111111111111111111111", "positions_angstrom": [[4.192, 7.309, 6.524], [10.113, 2.678, 7.201], [5.676, 0.878, 5.403], [4.426, 4.511, 12.365], [7.445, 2.252, 6.908], [3.402, 6.942, 12.357], [2.158, 2.069, 6.679], [6.496, 8.557, 11.947], [2.629, 6.923, 6.297], [8.985, 4.71, 11.291], [1.363, 6.406, 8.625], [2.368, 5.139, 10.791], [7.486, 5.762, 8.859], [6.693, 7.176, 8.746], [5.198, 10.013, 6.222], [8.452, 0.322, 10.008], [8.448, 8.192, 6.658], [7.742, 5.062, 10.297], [8.122, 8.876, 11.987], [10.499, 6.681, 6.257], [5.989, 3.708, 5.535], [3.33, 2.55, 11.059], [8.93, 0.76, 13.18], [3.377, 1.341, 7.475], [0.136, 9.304, 13.092], [1.363, 6.176, 6.997], [9.16, 2.375, 13.394], [5.959, 2.256, 6.285], [0.486, 3.39, 16.846], [1.162, 3.162, 7.361], [6.44, 9.789, 7.243], [7.112, 5.462, 14.61], [1.3, 4.915, 9.627], [9.765, 0.022, 10.897], [8.837, 1.728, 7.505], [5.156, 6.067, 6.165], [8.263, 9.516, 9.061], [6.666, 4.734, 7.905], [5.213, 7.354, 9.363], [9.872, 9.103, 17.225], [4.788, 8.552, 5.618], [5.46, 2.036, 12.597], [4.704, 6.039, 10.152], [4.737, 2.256, 7.385], [7.227, 0.743, 10.974], [1.644, 3.34, 8.916], [6.424, 5.077, 6.311], [5.812, 0.688, 11.726], [4.732, 0.479, 10.569], [8.871, 5.814, 12.495], [0.17, 2.602, 13.944], [8.926, 6.031, 8.175], [8.643, 1.626, 9.113], [3.774, 10.405, 6.891], [4.061, 2.931, 12.439], [7.765, 6.477, 13.5], [4.245, 7.67, 8.122], [7.83, 5.786, 5.81], [5.636, 8.411, 10.571], [1.404, 4.589, 6.674], [7.876, 4.277, 20.95], [9.358, 9.893, 12.346], [8.938, 6.659, 6.665], [8.978, 0.225, 6.893], [8.327, 2.589, 14.792], [2.813, 1.052, 8.972], [10.36, 4.802, 10.423], [3.194, 1.006, 10.516], [2.25, 0.197, 11.486], [3.756, 5.702, 11.438], [6.491, 7.139, 12.728], [8.029, 9.513, 7.451], [0.796, 6.507, 19.825], [9.627, 1.517, 24.146], [4.379, 9.35, 23.045], [0.88, 7.911, 24.569], [6.128, 1.515, 24.146], [0.836, 2.98, 18.897], [9.627, 6.766, 24.145], [7.745, 1.545, 20.122], [2.629, 8.234, 22.752], [7.877, 9.353, 23.048], [2.629, 6.763, 24.142], [4.379, 4.597, 20.918], [0.875, 5.471, 24.511], [0.878, 4.1, 23.043], [9.76, 5.497, 20.482], [7.873, 5.473, 24.518], [2.509, 0.507, 20.384], [0.786, 9.691, 20.935], [7.879, 2.665, 24.572], [8.527, 7.456, 14.544], [6.128, 2.986, 22.757], [4.402, 1.585, 20.28], [7.879, 7.914, 24.572], [4.378, 7.912, 24.571], [7.877, 4.103, 23.046], [7.097, 8.066, 17.277], [7.563, 8.305, 19.304], [6.016, 0.519, 20.554], [6.113, 9.847, 18.873], [2.628, 2.983, 22.751], [4.376, 2.662, 24.57], [4.336, 8.479, 19.067], [7.873, 0.224, 24.521], [9.616, 0.264, 22.561], [8.817, 3.271, 12.068], [2.742, 9.678, 19.021], [0.881, 2.662, 24.57], [2.624, 0.259, 22.56], [2.519, 5.421, 20.437], [2.416, 4.341, 18.725], [9.642, 4.191, 19.01], [9.901, 1.804, 16.209], [6.14, 3.96, 18.998], [4.78, 1.028, 16.89], [7.381, 2.043, 17.18], [0.879, 9.35, 23.044], [9.627, 8.238, 22.757], [6.123, 0.263, 22.56], [0.875, 0.221, 24.513], [4.378, 4.101, 23.044], [2.625, 5.509, 22.559], [8.217, 6.585, 19.916], [7.854, 9.532, 20.922], [6.128, 6.763, 24.145], [6.122, 5.512, 22.559], [6.216, 5.367, 20.436], [0.711, 1.626, 20.478], [0.904, 4.192, 20.948], [4.379, 0.22, 24.516], [0.955, 9.104, 17.087], [6.129, 8.236, 22.757], [4.457, 9.567, 20.959], [9.616, 5.513, 22.56], [7.966, 3.096, 18.782], [9.707, 0.3, 20.344], [9.628, 2.987, 22.757], [2.628, 1.514, 24.143], [8.025, 6.604, 16.314], [4.378, 5.47, 24.515], [7.759, 4.798, 17.092], [9.766, 1.65, 18.341], [2.347, 1.656, 18.538], [9.309, 9.4, 18.778], [4.24, 3.849, 16.276], [2.805, 10.373, 16.726], [6.612, 10.447, 16.713], [9.66, 7.45, 17.084], [3.316, 6.859, 19.408], [1.582, 0.698, 13.487], [2.184, 3.795, 15.363], [2.652, 9.601, 14.571], [3.874, 8.318, 17.167], [3.097, 2.567, 13.685], [4.237, 2.872, 18.28], [5.862, 9.867, 12.712], [1.782, 6.914, 17.508], [1.811, 5.975, 15.384], [5.866, 7.253, 19.8], [6.437, 3.629, 15.68], [1.84, 7.722, 13.728], [9.09, 10.244, 16.345], [1.149, 1.107, 15.784]]}, "run_times": ["melt and quench of 2 cells with the learned potential PET-MAD, 64 runs (164 atoms): 1,841 to 7,386 s each on 4 vCPUs (AMD EPYC, Intel Xeon).", "r²SCAN relaxation in VASP, 128 runs (164 atoms): 1,684 to 7,032 s each on 16 vCPUs (AMD EPYC, Intel Xeon).", "HSE06 single point in VASP, 4 runs (164 atoms): 1,469 to 5,395 s each on 16 vCPUs (AMD EPYC, Intel Xeon)."]}